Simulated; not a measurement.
{"formula": "Y2Sc3Ni2", "space_group": "C2/m", "property": "orbital make-up of the electronic states", "method": {"name": "r²SCAN, with Löwdin's projections of the states", "program": "our DFT code", "known_error": "In our tests on 61 crystals, our DFT code and VASP agreed within 0.05 eV on a centre and 1 point on a share nine times in ten, but another choice of orbitals often changes a share by 10 to 60% of itself, and typically moves a centre by 0.1 eV, or by 0.3 for an early metal's d and 0.7 for a metal's p."}, "notes": ["Our DFT code projects the states on free atoms' orbitals, made orthogonal by Löwdin's method, and our own script averages over energy, so counts and shares are approximate.", "A shell's centre is the mean energy of the middle 80% of its filled states, over all its element's atoms, and its marks are the means around their 10% and 90% points. Its count includes its share of the bonds, so a formally empty shell has one too.", "Energies are from the Fermi level, and states are counted down to −12 eV, or −17 for Y 4d and Sc 3d. A shell may have gaps between its marks, so its centre is a mean and needn't be a level. Weight in a distant band can pull a mark far out, and the centre too.", "Densities of states are of both spins, and are converged to about 5%, except beside narrow peaks and in dips. Those at the Fermi level are averaged over about 0.1 eV, so beside a steep edge they take in its tail.", "The rest of the states lies in shells that aren't named, such as most elements' outer s, or in no orbital, as between the atoms. Most metals' empty p shells aren't projected on, so their neighbours' counts and shares take in part of that weight.", "The d shells of Y and Sc are wide enough to take in part of the neighbours' states, so their weight in the filled states and at the Fermi level can be too high.", "The remaining notes are on the crystal's structure and ground state.", "r²SCAN can give a metal moments that are too large, or that the real one lacks, and can choose the wrong order."], "caution": "The crystal's structure or ground state is in some doubt; see the notes after the results.", "structure": {"cell": {"a": 11.649, "b": 3.455, "c": 8.559, "beta": 115.63}, "sites": [["Y", "4i", 0.3399, 0, 0.1997], ["Sc", "2a", 0, 0, 0], ["Sc", "4i", 0.1202, 0, 0.4296], ["Ni", "4i", 0.3364, 0, 0.7621]], "relaxed_in": "r²SCAN", "starting_structure": "a calculated one from the Alexandria database"}, "values": {"filled_shells": {"Y 4d": {"electrons_per_atom": 2.2, "centre_eV": -1.37, "lower_mark_eV": -3.0, "upper_mark_eV": -0.2}, "Sc 3d": {"electrons_per_atom": 1.8, "centre_eV": -1.4, "lower_mark_eV": -2.9, "upper_mark_eV": -0.2}, "Ni 3d": {"electrons_per_atom": 8.9, "centre_eV": -2.16, "lower_mark_eV": -2.6, "upper_mark_eV": -1.5}}, "states_at_the_fermi_level_per_eV_per_atom": 1.05, "mean_states_per_eV_per_atom_in_ranges_from_the_fermi_level": {"−1.5 to 0 eV": 0.82, "−0.3 to 0 eV": 1.12, "0 to 0.3 eV": 0.97, "0 to 1.5 eV": 1.15}, "shares_at_the_fermi_level_percent": {"Sc 3d": 39, "Y 4d": 34, "Ni 3d": 8, "the rest": 19}, "states_at_the_fermi_level_per_eV_per_atom_of_its_element": {"Y 4d": 1.25, "Sc 3d": 0.97, "Ni 3d": 0.28}}, "ground_state": {"method": "r²SCAN", "program": "our DFT code", "energy_above_hull_meV_per_atom": 39, "magnetic_order": "antiferromagnetic", "kind_of_order_is_decided_in_this_method": false}, "notes_on_the_results": {"notes": ["Within 1.5 eV of the Fermi level the density of states, per eV and atom and averaged over about 0.1 eV, is highest (1.47) at the upper end of that range. Within 1.5 eV of the Fermi level it is lowest (0.54) at −0.90 eV.", "The remaining notes are on the crystal's structure and ground state.", "The magnetic order is undecided, since the lowest states are too close to rank with confidence.", "In its magnetic order, a distortion shifts atoms by up to 0.05 Å, which is averaged out in the structure that is given."]}, "run_times": {"this_property": ["Our DFT code, r²SCAN single point with density of states (28 atoms, 120 k-points, 608-point k-mesh for the density of states, spin-polarised): 6.9 min on 16 vCPUs (AMD EPYC)."]}}